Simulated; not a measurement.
{"formula": "K2Ag2HfS4", "space_group": "C222", "property": "relaxed structure and formation energy", "method": {"name": "r²SCAN+rVV10", "program": "dft"}, "notes": ["A learned potential took the relaxation's first steps, and DFT finished it. No distortion of lower symmetry was looked for, except any that an order of spins or orbitals brings, so the crystal may be unstable against one.", "The values with spin–orbit coupling rest on a further run, with no atom moved. All the others leave it out.", "The hull is built from a list of measured and predicted phases of these elements, in the same method. Most of those were relaxed by a learned potential and then loosely by DFT, which in a few left the potential's cell as it was.", "In our tests the cohesive energies of 22 transition metals missed by 0.4 eV per atom on average, and a compound carries its elements' errors in proportion.", "A label such as Ag1 counts that element's sites, in the structure's order.", "The formation energy is relative to bcc K, fcc Ag, hcp Hf and orthorhombic S₈.", "Our list of phases has no other structure of this formula, so none was compared.", "r²SCAN+rVV10 puts Cu's and Ag's filled d levels too high, so such a compound's gap is typically 0.6 to 1.1 eV too narrow, and can close."], "structure": {"cell": {"a": 5.972, "b": 13.038, "c": 5.945}, "sites": [["K", "4k", 0.25, 0.25, 0.2642], ["Ag", "2a", 0, 0, 0], ["Ag", "2c", 0.5, 0, 0.5], ["Hf", "2b", 0, 0.5, 0], ["S", "8l", 0.2272, 0.3887, 0.7727]], "relaxed_in": "r²SCAN+rVV10", "before_relaxation": {"source": "a calculated one, made by putting other elements into a structure from the Materials Project or the Crystallography Open Database and relaxing it with the learned potential PET-OMat", "space_group": "C222", "cell": {"a": 6.061, "b": 13.421, "c": 6.055}, "sites": [["K", "4k", 0.25, 0.25, 0.255], ["Ag", "2a", 0, 0, 0], ["Ag", "2c", 0.5, 0, 0.5], ["Hf", "2b", 0, 0.5, 0], ["S", "8l", 0.224, 0.3914, 0.7754]]}}, "values": {"formation_energy_eV_per_atom": -1.161, "energy_above_hull_meV_per_atom": 44, "cohesive_energy_eV_per_atom": 4.18, "band_gap_eV": 2.23, "gap_is_direct": false, "least_direct_gap_eV": 2.61, "density_g_per_cm3": 4.31, "volume_Å3_per_atom": 25.71, "magnetic_order": "none", "formation_energy_with_spin_orbit_eV_per_atom": -1.16, "band_gap_with_spin_orbit_eV": 2.22, "least_direct_gap_with_spin_orbit_eV": 2.6, "dimensions_of_bonding": 3, "is_polar": false, "nearest_neighbours_Å": {"Hf–S": 2.4, "Ag–S": 2.56, "K–S": 3.38}, "neighbours": {"K": "8 S at 3.38 to 3.61 Å [KS₈ cube]", "Ag1": "4 S at 2.57 Å and 2 Hf at 2.99 Å [AgS₄ tetrahedron, angles 101 to 116°]", "Ag2": "4 S at 2.56 Å and 2 Hf at 2.97 Å [AgS₄ tetrahedron, angles 102 to 116°]", "Hf": "4 S at 2.40 Å and 4 Ag (2 at 2.97 and 2 at 2.99 Å) [HfS₄ tetrahedron]", "S": "1 Hf at 2.40 Å, 2 Ag at 2.56 and 2.57 Å and 4 K at 3.38 to 3.61 Å"}, "shortest_distances_of_other_pairs_Å": {"K–Ag": 3.85, "K–Hf": 3.91}, "lowest_mixture_of_other_formulas": [{"formula": "K2HfS3", "space_group": "P6_3/mcm", "share_of_atoms": 0.444, "formation_energy_eV_per_atom": -1.735, "structure_is_by_analogy": true}, {"formula": "KAg5S3", "space_group": "P-62c", "share_of_atoms": 0.333, "formation_energy_eV_per_atom": -0.383, "structure_is_from": "the Materials Project"}, {"formula": "KAgHfS3", "space_group": "P2_1/m", "share_of_atoms": 0.222, "formation_energy_eV_per_atom": -1.374, "structure_is_from": "OQMD"}], "energy_above_that_mixture_meV_per_atom": 44}, "notes_on_the_results": {"notes": ["Through its 4 S, each Ag shares edges with 2 Hf, and corners with 4 Ag (Ag–S–Ag 110°). Through its 4 S, Hf shares edges with 4 Ag. That count leaves out K.", "No moments survive from a start with parallel spins.", "The band gap is indirect, from the zone-boundary point k = (0.5, 0.5, 0.5) to Γ. The least direct gap lies at Γ. Here k is in the reciprocal axes of the conventional cell."], "on_the_method": {"known_error": "On compounds with a large volume per atom in our tests, it missed measured formation enthalpies by 0.06 eV per atom and volumes by 1.7% on average. Its competing phases and elements may have used any of our builds. Put on one zero, their energies agreed within 0.13 meV per atom in nine of ten, but about one magnetic run in fifty ended in another state."}}, "run_times": {"relaxation_and_ground_state": ["The learned potential PET-MAD, first guess at the structure, which DFT may not use (9 atoms): 11 s on 4 vCPUs (Intel Xeon).", "r²SCAN+rVV10 single point, 3 runs (9 atoms): from 14 s (36 k-points) to 30 s (200 k-points) on 4 vCPUs (Intel Xeon), summing to 66 s.", "r²SCAN+rVV10 relaxation (9 atoms, 36 k-points, 5 steps): 23 s on 4 vCPUs (Intel Xeon).", "r²SCAN+rVV10 single point with band energies, 2 runs (9 atoms, 36 k-points): 13 s (bands at 9 k-points) and 24 s (bands at 59 k-points) on 4 vCPUs (Intel Xeon).", "r²SCAN+rVV10+SOC single point with band energies (9 atoms, 36 k-points, bands at 10 k-points): 9 s on 16 vCPUs (AMD EPYC).", "Together these used 12 vCPU-minutes."]}}